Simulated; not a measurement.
{"conductor": "Ni2Si (δ phase)", "space_group": "Pnma", "grain_boundary": "asymmetric 71° boundary (0 -1 1)/(2 -3 1)", "series": ["Asymmetric high-angle grain boundaries in Ni2Si (δ phase)"], "method_of_the_energies": "Plane-wave PAW DFT in our DFT code, at 0 K, without vibrations or spin–orbit coupling. The periodic cell has 360 atoms, and two boundaries about 16 Å apart, which an inversion makes alike. r²SCAN relaxed its atoms (to 0.015 eV/Å, on a coarser mesh, and without the program's test for saddles) and its third vector. The energies are single points on a mesh of 18 k-points in the whole zone, in a single layer along the normal, with a Gaussian smearing of 0.15 eV extrapolated to none, and with the search for lower electronic states on. Those in PBEsol and RPBE are on r²SCAN's structures, scaled evenly to each method's own bulk volume. The plane waves fade out smoothly around 480 eV in r²SCAN, 450 eV in PBEsol and 450 eV in RPBE. The boundary's energy is the excess over the perfect crystal, strained as each grain is, on the same k-points in the plane, so that much of their error cancels.", "method_of_the_resistance": "Landauer transmission at zero bias between two semi-infinite perfect crystals, from plane-wave PAW DFT in our DFT code, in r²SCAN, PBEsol and LAK (the meta-GGA of Lebeda, Aschebrock and Kümmel), all on one structure. The junction's potential comes from a slab of 515 atoms, with about 15 Å or more of each crystal, k-points that span 38 Å or more, a Gaussian smearing of 0.1 eV and no search for lower electronic states. Each crystal's potential comes from a bulk run of its own. The plane waves fade out smoothly around 480 eV in r²SCAN, 360 eV in PBEsol and 570 eV in LAK. The conductance per area, G, is averaged over the electrons' energies at 300 K, with the atoms at rest, and is summed over 42 inequivalent k-points in r²SCAN, on a fixed mesh of 10×8. With G₁ and G₂ the perfect crystals' ballistic conductances, the specific resistance is 1/G − (1/G₁ + 1/G₂)/2, a formula that takes the arriving electrons' directions to be randomised. 1 fΩ m² is 10⁻¹⁵ Ω m². The junction is one boundary of the periodic cell, cut midway to the next on each side, and not relaxed again. The program's second, refined self-consistent run was left out.", "structure_found_by": "Learned potentials only proposed the structures. 4 independent searches, and one more from their best, made 8,874 trials on the learned PET-MAD-XS, many with annealing, that varied the grains' slide and the boundary's number of atoms, and exchanged unlike atoms, at the crystal's own composition. The learned PET-MAD ranked the best, and another learned potential annealed the lowest again. r²SCAN relaxed 9 candidates, and this is the lowest that ended soundly, as the relaxation's mesh ranked them. No larger repeat was tried, and the search kept the boundary to a layer about 10 Å thick.", "tests": "These tests began from our usual meshes, which have a single layer of k-points along the normal. We tested one randomly drawn high-angle boundary in each of nine conductors, in r²SCAN. Grains about 1.7 times as thick changed the energy by at most 3%. Outside MoSi2, they changed the resistance by 4% in Cu and by under 2% in the rest. In six, 18 Å of each crystal in place of 11, and a finer sum over k-points, each changed the resistance by under 1%. MoSi2's changed by 7% with a longer slab and by 2% with a finer sum. Searches twice as long, from other seeds, changed the energy by at most 1.9% for eight boundaries in elemental metals and eight in compounds, but two of their resistances by 5 and 9%. For one boundary each in CoAl, RhAl, IrAl, NiSi and NiSi2, 22 Å of each crystal in place of 15 changed the resistance by at most 0.4%, though a crystal's potential had strayed by up to 0.5 eV. On 15 ordered grain boundaries in 11 conductors, 25 Å of each crystal in the slab changed the resistance by at most 0.5%. As a second code, SIESTA with TBtrans repeated 21 of our smaller general boundaries and faults in PBEsol, on the same structures and by the same formula. Of those, 9 had guests, and all were drawn at random. Our DFT code's whole resistance differed from SIESTA's by a median 0.9%, and by at most 19%.", "lab_check": "We found no usable measurement of the resistance of a boundary or fault in such a compound. On elemental metals' clean boundaries this method missed its lab check, as in earlier studies, since real polycrystals resisted up to several times as much. These energies haven't been compared with measurements.", "geometry": {"chosen": "At random, from the boundaries with unlike planes on the two sides that fit a small periodic cell, are turned by over 15° and lie over 10° from a symmetric one. It stands for a general boundary, but isn't a draw from a real film's.", "lower grain": {"plane": "(0 -1 1)", "along_x": "[1 -1 -1]"}, "upper grain": {"plane": "(2 -3 1)", "along_x": "[-1 -1 -1]"}, "disorientation_deg": 71, "that_smallest_equivalent_rotation's_axis_from_the_boundary's_normal_deg": 28, "largest_strain_of_either_grain_in_the_plane_percent": 0.23, "r²SCAN_lattice_constants_A": [4.932, 3.698, 7.009]}, "energy_J_m2": {"r²SCAN": 0.61, "PBEsol": 0.59, "RPBE": 0.52}, "resistance": {"r²SCAN": {"specific_resistance_fOhm_m2": 1.25, "conductance_per_fOhm_m2": 0.3573, "perfect_crystal's_ballistic_conductance_per_fOhm_m2": {"lower grain": 0.633, "upper grain": 0.662}, "percent_of_channels_reflected": {"lower grain": 43.6, "upper grain": 46.0}, "percent_that_must_reflect_for_want_of_a_channel_at_the_same_wavevector_of_this_cell": {"lower grain": 4.0, "upper grain": 8.0}, "change_in_the_resistance_on_every_other_k_point_percent": -1.5}, "PBEsol": {"specific_resistance_fOhm_m2": 1.23, "conductance_per_fOhm_m2": 0.3633, "perfect_crystal's_ballistic_conductance_per_fOhm_m2": {"lower grain": 0.641, "upper grain": 0.669}, "percent_of_channels_reflected": {"lower grain": 43.3, "upper grain": 45.7}, "percent_that_must_reflect_for_want_of_a_channel_at_the_same_wavevector_of_this_cell": {"lower grain": 4.0, "upper grain": 8.0}, "change_in_the_resistance_on_every_other_k_point_percent": -1.5}, "LAK": {"specific_resistance_fOhm_m2": 1.32, "conductance_per_fOhm_m2": 0.3449, "perfect_crystal's_ballistic_conductance_per_fOhm_m2": {"lower grain": 0.618, "upper grain": 0.646}, "percent_of_channels_reflected": {"lower grain": 44.2, "upper grain": 46.6}, "percent_that_must_reflect_for_want_of_a_channel_at_the_same_wavevector_of_this_cell": {"lower grain": 5.0, "upper grain": 9.0}, "change_in_the_resistance_on_every_other_k_point_percent": -1.2}}, "its_range_across_methods_as_percent_of_their_mean": 7.3, "resistivity_that_one_such_boundary_across_a_line_every_10_nm_would_add_uOhm_cm": {"r²SCAN": 12.5, "PBEsol": 12.3, "LAK": 13.2}, "resistance_over_that_of_a_wall_that_scatters_every_electron_at_random": {"r²SCAN": 0.81, "PBEsol": 0.8, "LAK": 0.83}, "copper_by_the_same_methods": {"of": "the mean of six asymmetric high-angle grain boundaries", "specific_resistance_fOhm_m2": {"r²SCAN": 0.185, "PBEsol": 0.184, "LAK": 0.19}, "this_one's_over_that": {"r²SCAN": 6.8, "PBEsol": 6.7, "LAK": 6.9}}, "another_form_of_this_boundary": {"about": "In r²SCAN, the next form, as the relaxation's mesh ranked them.", "energy_J_m2": 0.61, "specific_resistance_fOhm_m2": 1.26}, "the_boundary": {"about": "In r²SCAN, against the perfect crystal with as many atoms. An atom is disturbed if its dozen or so nearest neighbours lie, as a root mean square, over 0.23 Å from their places on either side, where one of the wrong element counts as missing.", "repeat's_area_A2": 117.3, "excess_volume_A3_per_A2": 0.1, "disturbed_atoms_per_nm2": 35.8, "thickness_of_their_layer_A": 5.2, "change_in_pairs_within_2.47_A_per_nm2": {"Si–Si": 0.0, "Si–Ni": 4.3, "Ni–Ni": 6.8}, "shortest_distances_A": {"Si–Si": {"here": 2.49, "in_the_bulk": 3.11}, "Si–Ni": {"here": 2.2, "in_the_bulk": 2.29}, "Ni–Ni": {"here": 2.41, "in_the_bulk": 2.54}}, "roomiest_hole's_distance_to_its_atoms_A": {"here": 1.8, "in_the_bulk": 1.67}}, "structure": {"repeat_in_the_plane_A": [[9.3336, 0.0, 0.0], [-1.4648, 12.567, 0.0]], "lower_crystal": {"fills_the_heights_below_A": 0.0, "vectors_A": [[2.6229, 4.189, 0.0], [-6.7107, 4.189, 0.0], [1.4601, -0.9121, 3.2702]], "atoms_A": [["Si", 6.354, 6.46, -2.079], ["Si", 0.055, 7.019, -1.191], ["Si", 3.618, 5.255, -1.191], ["Si", 2.791, 8.224, -2.079], ["Ni", 3.226, 9.394, 0.146], ["Ni", 3.183, 4.085, -3.416], ["Ni", 2.378, 7.01, -0.145], ["Ni", 4.03, 6.469, -3.125], ["Ni", 4.749, 7.695, -1.014], ["Ni", 1.66, 5.784, -2.257], ["Ni", 5.431, 4.356, -2.257], ["Ni", 0.977, 9.123, -1.014]]}, "atoms_between_A": [["Ni", 5.492, 5.556, 0.136], ["Ni", 8.118, 9.745, 0.142], ["Ni", 3.224, 9.391, 0.142], ["Ni", 7.297, 1.013, 0.15], ["Ni", 0.602, 5.206, 0.152], ["Ni", 2.87, 1.374, 0.159], ["Ni", 5.753, 9.071, 1.003], ["Ni", 0.484, 0.674, 1.008], ["Ni", 2.807, 11.825, 1.009], ["Ni", 6.886, 3.447, 1.017], ["Ni", 3.116, 4.874, 1.023], ["Ni", 0.167, 7.626, 1.025], ["Si", 4.268, 7.317, 1.181], ["Si", 1.1, 9.727, 1.187], ["Si", 6.862, 11.488, 1.188], ["Si", 7.824, 5.545, 1.19], ["Si", 5.175, 1.362, 1.203], ["Si", 1.622, 3.142, 1.204], ["Si", 2.454, 0.152, 2.071], ["Si", 8.208, 1.918, 2.073], ["Si", 4.132, 10.29, 2.076], ["Si", 5.084, 4.359, 2.081], ["Si", 1.507, 6.098, 2.09], ["Si", 7.689, 8.541, 2.1], ["Ni", 2.447, 8.206, 2.243], ["Ni", 6.228, 6.777, 2.247], ["Ni", -0.5, 10.969, 2.248], ["Ni", 3.579, 2.618, 2.26], ["Ni", 5.032, 12.388, 2.26], ["Ni", -0.196, 4.012, 2.266], ["Ni", 1.19, 1.901, 3.105], ["Ni", 2.011, 10.641, 3.109], ["Ni", 3.851, 6.122, 3.11], ["Ni", 6.456, 10.294, 3.129], ["Ni", 6.072, 2.253, 3.137], ["Ni", -0.621, 6.451, 3.147], ["Ni", 4.75, 8.499, 3.361], ["Ni", 8.734, 0.086, 3.372], ["Ni", 0.245, 8.825, 3.399], ["Ni", 6.959, 4.625, 3.437], ["Ni", 4.303, 0.458, 3.448], ["Ni", 2.046, 4.312, 3.485], ["Ni", 0.494, 12.335, 4.253], ["Ni", 1.655, 6.749, 4.264], ["Ni", 4.582, 4.01, 4.271], ["Ni", 8.279, 2.488, 4.29], ["Ni", 4.245, 10.894, 4.294], ["Ni", 7.228, 8.204, 4.342], ["Si", 2.598, 8.844, 4.429], ["Si", 5.783, 6.401, 4.442], ["Si", 3.087, 2.256, 4.449], ["Si", -1.01, 10.583, 4.456], ["Si", -0.134, 4.586, 4.472], ["Si", 6.621, 0.42, 4.481], ["Si", 0.283, 0.945, 5.282], ["Si", -0.138, 7.652, 5.385], ["Si", 6.511, 3.449, 5.411], ["Si", 2.429, 11.813, 5.427], ["Ni", 4.022, 7.398, 5.427], ["Si", 2.993, 5.32, 5.44], ["Si", 5.52, 9.353, 5.459], ["Ni", 1.168, 3.014, 5.479], ["Ni", 0.937, 10.04, 5.485], ["Ni", 6.498, 11.442, 5.53], ["Ni", 5.043, 1.668, 5.553], ["Ni", 7.692, 5.901, 5.573], ["Ni", 0.814, 5.479, 6.298], ["Ni", 5.232, 5.261, 6.352], ["Ni", 2.64, 1.027, 6.355], ["Ni", 3.327, 9.793, 6.365], ["Ni", 7.505, 1.318, 6.431], ["Ni", 3.5, 3.386, 6.488], ["Ni", 7.927, 9.452, 6.5], ["Ni", -0.549, 11.777, 6.548], ["Ni", 1.873, 7.712, 6.615], ["Ni", 4.353, 12.003, 6.711], ["Ni", 6.261, 7.58, 6.816], ["Ni", 8.348, 3.756, 6.825], ["Ni", 0.437, 1.507, 7.468], ["Ni", -0.528, 7.312, 7.607], ["Ni", 5.904, 3.024, 7.617], ["Si", 4.148, 7.057, 7.626], ["Si", 0.724, 9.425, 7.628], ["Ni", 1.683, 11.578, 7.671], ["Si", 1.389, 3.506, 7.678], ["Si", 4.53, 1.078, 7.705], ["Ni", 5.502, 9.882, 7.723], ["Si", 6.741, 11.927, 7.75], ["Si", 7.181, 5.594, 7.794], ["Ni", 2.739, 5.315, 7.882], ["Ni", 3.038, 8.835, 8.567], ["Si", 8.0, 2.278, 8.577], ["Si", 7.358, 8.786, 8.675], ["Ni", 0.192, 5.189, 8.765], ["Si", 1.471, 7.119, 8.789], ["Si", 2.147, 0.967, 8.804], ["Ni", 6.529, 0.662, 8.809], ["Ni", 5.074, 5.075, 8.809], ["Ni", -0.739, 10.797, 8.824], ["Ni", 3.494, 2.946, 8.854], ["Ni", 3.704, 11.206, 9.033], ["Ni", 5.506, 7.659, 9.275], ["Ni", 7.317, 4.186, 9.525], ["Ni", 9.211, 0.502, 9.679], ["Si", 1.593, 10.432, 9.731], ["Ni", 0.062, 8.656, 9.846], ["Ni", 6.195, 11.069, 9.847], ["Si", 2.112, 4.474, 9.948], ["Si", 5.501, 2.878, 9.949], ["Ni", 3.367, 6.498, 9.966], ["Ni", 7.752, 6.668, 9.982], ["Ni", 4.28, 0.828, 9.991], ["Ni", 0.315, 2.992, 10.029], ["Si", 4.561, 9.484, 10.166], ["Ni", 0.634, 12.273, 10.665], ["Si", 5.659, 5.927, 10.8], ["Ni", 7.409, 1.929, 10.907], ["Si", 4.699, 12.434, 10.922], ["Ni", 0.985, 6.506, 10.939], ["Ni", 2.448, 8.612, 10.959], ["Ni", 6.98, 8.93, 11.01], ["Si", -1.215, 11.015, 11.068], ["Ni", 2.504, 2.23, 11.07], ["Ni", 4.073, 4.289, 11.088], ["Si", -0.564, 4.853, 11.129], ["Ni", 2.87, 11.179, 11.461], ["Ni", 4.735, 7.817, 11.736], ["Si", 0.434, 1.39, 11.752], ["Ni", 6.608, 4.138, 11.959], ["Si", -0.517, 7.915, 11.968], ["Ni", 0.633, 9.986, 12.023], ["Ni", 5.065, 2.085, 12.059], ["Ni", 6.646, 12.407, 12.121], ["Ni", 1.706, 4.404, 12.184], ["Si", 2.911, 6.49, 12.206], ["Ni", 5.152, 10.327, 12.233], ["Si", 3.41, 0.521, 12.351], ["Ni", 6.98, 6.681, 12.466], ["Ni", 8.843, 3.243, 12.748], ["Si", 3.006, 9.493, 12.981], ["Ni", -0.173, 12.187, 13.058], ["Si", 3.566, 3.439, 13.129], ["Ni", 7.639, 10.164, 13.142], ["Ni", 4.792, 5.517, 13.162], ["Si", 7.015, 1.975, 13.227], ["Ni", 1.396, 7.875, 13.229], ["Ni", 4.294, 12.515, 13.231], ["Ni", -0.125, 5.786, 13.259], ["Si", 6.067, 8.55, 13.417], ["Ni", 1.739, 2.128, 13.519], ["Ni", 2.086, 11.393, 13.91], ["Si", 7.108, 4.999, 14.029], ["Ni", 3.946, 7.718, 14.145], ["Si", 6.173, 11.569, 14.21], ["Ni", 8.88, 1.029, 14.225], ["Ni", 2.402, 5.673, 14.273], ["Ni", 8.375, 7.999, 14.282], ["Ni", 5.53, 3.372, 14.306], ["Si", 0.28, 10.042, 14.314], ["Ni", 3.993, 1.337, 14.431], ["Si", 0.815, 4.032, 14.479], ["Ni", 4.362, 10.247, 14.658], ["Ni", 6.186, 6.873, 14.978], ["Si", 1.872, 0.488, 15.124], ["Ni", 8.035, 3.217, 15.202], ["Si", 0.911, 7.073, 15.303], ["Ni", 2.168, 9.115, 15.316], ["Ni", 6.508, 1.166, 15.325], ["Ni", -1.2, 11.447, 15.389], ["Ni", 3.146, 3.522, 15.402], ["Si", 4.368, 5.57, 15.438], ["Ni", 6.609, 9.394, 15.501], ["Si", 3.438, 12.126, 15.607], ["Ni", 8.452, 5.73, 15.719], ["Ni", 0.949, 2.376, 16.052], ["Si", 4.481, 8.579, 16.229], ["Ni", 1.316, 11.289, 16.32], ["Si", 5.011, 2.561, 16.393], ["Ni", -0.199, 9.216, 16.396], ["Ni", 6.251, 4.604, 16.402], ["Ni", 5.758, 11.587, 16.496], ["Ni", 2.874, 6.975, 16.502], ["Si", 8.463, 1.063, 16.505], ["Ni", 1.359, 4.902, 16.578], ["Si", 7.528, 7.612, 16.669]], "upper_crystal": {"fills_the_heights_above_A": 16.756, "vectors_A": [[-9.3336, 0.0, 0.0], [1.4648, -12.567, 0.0], [4.0884, -4.4962, 1.0894]], "atoms_A": [["Si", 10.257, 7.061, 15.298], ["Si", 6.995, 1.981, 13.242], ["Si", 10.143, 4.052, 14.504], ["Si", 7.11, 4.99, 14.036], ["Ni", 6.25, 4.606, 16.405], ["Ni", 11.003, 4.436, 12.135], ["Ni", 8.023, 3.216, 15.219], ["Ni", 9.229, 5.826, 13.321], ["Ni", 8.445, 5.738, 15.74], ["Ni", 8.807, 3.303, 12.8], ["Ni", 11.748, 5.659, 14.236], ["Ni", 5.504, 3.383, 14.304]]}}, "run_times": ["r²SCAN relaxation of the bulk, in our DFT code (12 atoms): 9 s on one H100.", "r²SCAN relaxation of the two strained crystals, in our DFT code (12 atoms): 49 s on one H100.", "search for the boundary's low forms, on the learned potentials PET-MAD-XS and PET-MAD, 5 runs: 8,328 to 8,411 s each on 32 vCPUs (AMD EPYC, Intel Xeon).", "anneals by molecular dynamics, and relaxations with a learned potential, and not DFT, 2 runs (348 to 360 atoms): 683 to 710 s each on one shared H100.", "r²SCAN relaxation of a form of the boundary, in our DFT code, 6 runs (348 to 360 atoms): 19 to 40 s each on one H100.", "r²SCAN single points of the grains' perfect crystals, in our DFT code, 2 runs (12 atoms): 20 to 154 s each on 16 vCPUs (AMD EPYC).", "r²SCAN relaxation of a form of the boundary, in our DFT code, 3 runs (360 atoms): 789 to 1,263 s each on 16 vCPUs (AMD EPYC 9755, Intel Xeon).", "r²SCAN single point of the bicrystal, in our DFT code, 2 runs (348 to 360 atoms): 91 to 99 s each on one H100.", "PBEsol relaxation of the bulk, in our DFT code (12 atoms): 12 s on one H100.", "PBEsol single point of the bicrystal, in our DFT code (360 atoms): 52 s on one H100.", "PBEsol single points of the grains' perfect crystals, in our DFT code (12 atoms): 159 s on 16 vCPUs (AMD EPYC 9755).", "RPBE relaxation of the bulk, in our DFT code (12 atoms): 13 s on one H100.", "RPBE single point of the bicrystal, in our DFT code (360 atoms): 49 s on one H100.", "RPBE single points of the grains' perfect crystals, in our DFT code (12 atoms): 192 s on 16 vCPUs (AMD EPYC 9755).", "r²SCAN transmission in our DFT code, 2 runs (503 to 515 atoms): 385 to 388 s each on one H100.", "PBEsol transmission in our DFT code (515 atoms): 313 s on one H100.", "LAK transmission in our DFT code (515 atoms): 738 s on one H100."]}